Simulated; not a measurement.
{"step": "AlH3I* → AlH3* + I*", "face": "Al₃Ta(110)", "about": "Part of a network of reactions for the thermal atomic layer deposition of Al3Ta on itself. The slab was cut from the crystal at rev-vdW-DF2's lattice (a = 3.846, c = 8.550 Å), and is 8.1 Å thick, with its lowest 57% of atoms held and Al outermost. In rev-vdW-DF2 it had the lowest surface energy of 23 endings of 9 low-index faces that aren't polar, each in its smallest cell, at chemical potentials midway between those of the film's equilibria with its two neighbouring solids. In rev-vdW-DF2's tests of this slab with Cl, CO and an adatom, a finer k-mesh than the energies' moved an energy of adsorption by up to 0.01 eV (0.7%), a wider cell (where the site was the same) by 0.01 eV (0.6%), and more held layers by 0.04 eV (2.3%), where the percentages are of those energies' mean size.", "method": "Plane-wave PAW DFT in our DFT code. rev-vdW-DF2 made the structures and vibrations, from starts that learned potentials proposed, and r²SCAN+rVV10, optB88-vdW and RPBE are single points on those structures. optB88-vdW is close kin to rev-vdW-DF2, so their agreement shows little, and RPBE has no dispersion, so it binds large fragments too weakly. A star marks what is adsorbed. Each fragment is alone in its cell on a clean face, where a film that grows is crowded and rough. Energies are electronic, with no zero-point energy unless they say so. The slab is Al66Ta18, with its lowest 48 atoms held, in a cell of 1.40 nm² by 25 Å, with a dipole correction. Its k-mesh is 2×2 shifted for structures and 3×3 for energies, which are extrapolated from a Gaussian smearing of 0.2 eV. Each energy had a search for lower electronic states. rev-vdW-DF2's also tested for a magnet, and the other methods have spin only where it found one. Wavenumbers are with the slab held still, so by the reduced mass the stretch of a bond to one of its atoms is too low, by up to about half where that atom is much the lighter. Reactants and products are each at their lowest found, and apart, from runs that aren't among those timed here. Atoms count as bonded within 1.22 times the sum of their covalent radii plus 0.1 Å, and hollows of different stacking aren't told apart.", "search": "The learned potential PET-MAD began 18 scans and 40 guesses with the bonds half made, and refined the lowest, which it also tried at 24 other places. Another learned potential climbed from 32 copies of the lowest tops. DFT tried 2 of the lowest paths, and a lower one may exist. Moves between sites and conformers are taken to be faster than the step. One calculator jumped between all these structures, which is the likely cause of any warning on its trajectory's energy.", "known_errors": ["Against 15 barriers of small molecules on Ru, Rh, Ir and NiAl, derived from measurements (three are those of functionals that match molecular beams, one of them RPBE), the mean absolute error was 0.41 eV (46% of the mean size) in rev-vdW-DF2, 0.50 (55%) in r²SCAN+rVV10, 0.35 (39%) in optB88-vdW and 0.16 (18%) in RPBE. On average rev-vdW-DF2 put the 7 from the gas 0.56 eV (77%) too low, the 5 splittings on the surface 0.29 eV (31%) too low and the 3 recombinations 0.28 eV (22%) too high. In rev-vdW-DF2, 29 differences between them of over 0.2 eV (0.87 on average) were 58% off, and 86% had the right sign. So rev-vdW-DF2 missed our pass mark (0.2 eV and 25%, with differences under 50% off and 85% right in sign). RPBE met it. Trends between faces are barely tested. No measured case had a halogen, a precursor or a large ligand, or was on Mo or a silicide.", "In all 26 whole reactions that were checked against tabulated enthalpies (of metal halides, carbonyls and RuO₄), all four methods put the way from the gaseous precursor to the film too far uphill, by a mean 1.6 to 1.9 eV a molecule (47% to 57% of the mean size). Their spread doesn't show this error, and how it's shared among the steps is unknown.", "A random 162 steps were searched again on PET-MAD alone, about three times as hard and from another seed. In rev-vdW-DF2 its top was over 0.1 eV lower (about 14% of a typical barrier) in 24, and that much higher in 11. Only 10 of the lower ones were converged saddles that lead to the products, and those were at most 0.5 eV lower.", "As a test of the program alone, VASP made r²SCAN+rVV10 single points on the same structures for 1099 steps of smaller fragments without spin. Its barriers differed from our DFT code's by a mean 0.004 eV (0.6% of their mean size), and by at most 0.03."], "outcome": "The top is a saddle that was converged on DFT's forces, with a negative curvature along its mode. DFT relaxations from its two sides gave the structures before and after it. Those could stop at 0.05 eV/Å, so either may be a shelf and no true minimum.", "top_above_the_reactants_eV": {"rev-vdW-DF2": 0.13, "r²SCAN+rVV10": 0.16, "optB88-vdW": 0.12, "RPBE": 0.14, "range": "0.04 eV, 29% of their mean size (0.04 eV without RPBE)"}, "reaction_energy_eV": {"rev-vdW-DF2": -0.11, "r²SCAN+rVV10": -0.09, "optB88-vdW": -0.15, "RPBE": -0.16, "range": "0.07 eV, 55% of their mean size (0.06 eV without RPBE)", "signs": "agree"}, "rates": {"about": "By transition-state theory, at kT/h over the highest in free energy of the top and the two sides, with no tunnelling, diffusion or count of equivalent paths. Where two fragments meet, a constant is per site, and is to be multiplied by both coverages. The adsorbate's atoms vibrate harmonically on a rigid slab, with imaginary modes and those under 50 cm⁻¹ raised to that, which understates the entropy of what is loosely bound.", "°C": [200, 300, 400], "forward": {"rev-vdW-DF2_zero_point_change_to_the_top_eV": -0.02, "rev-vdW-DF2_prefactor_over_the_top_at_300_°C_per_s": "7.8e+12", "log10_rate_constant_per_s": {"rev-vdW-DF2": [11.7, 11.9, 12.1], "r²SCAN+rVV10": [11.4, 11.7, 11.9], "optB88-vdW": [11.8, 12.0, 12.2], "RPBE": [11.6, 11.9, 12.0], "range": [0.4, 0.3, 0.3], "range_without_RPBE": [0.4, 0.3, 0.3]}}, "backward": {"rev-vdW-DF2_zero_point_change_to_the_top_eV": -0.04, "rev-vdW-DF2_prefactor_over_the_top_at_300_°C_per_s": "3.8e+12", "log10_rate_constant_per_s": {"rev-vdW-DF2": [10.5, 10.9, 11.1], "r²SCAN+rVV10": [10.4, 10.8, 11.1], "optB88-vdW": [10.1, 10.6, 10.9], "RPBE": [9.8, 10.3, 10.7], "range": [0.7, 0.6, 0.4], "range_without_RPBE": [0.4, 0.3, 0.2]}}}, "in_rev-vdW-DF2": {"apart": {"AlH3I*": "Al to 4 Al and 1 Ta; H to 1 Al (×3); I to 1 Al", "AlH3*": "Al to 2 Al and 1 Ta; H to 1 Al (×2)", "I*": "I to 2 Al"}, "along_the_path": {"before": {"eV_against_the_top_on_the_structures_mesh": -0.12, "parting_Al1–I5_Å": 2.73, "bonded": "Al to 4 Al and 1 Ta; H to 1 Al (×3); I to 1 Al"}, "top": {"eV_against_the_top_on_the_structures_mesh": 0.0, "parting_Al1–I5_Å": 2.99, "bonded": "Al to 4 Al and 1 Ta; H to 1 Al (×2); I to 1 Al"}, "after": {"eV_against_the_top_on_the_structures_mesh": -0.27, "parting_Al1–I5_Å": 3.82, "bonded": "Al to 2 Al and 1 Ta; H to 1 Al (×2); I to 2 Al"}}, "at_the_top": {"bonds_to_the_slab_Å": {"Al1–Al(s)": [2.67, 2.72, 2.94, 3.1], "Al1–Ta(s)": [2.77], "H2–Al(s)": [1.73], "H3–Al(s)": [1.78], "I5–Al(s)": [2.74]}, "own_bonds_Å": {"Al1–H2": 1.82, "Al1–H3": 1.8, "Al1–H4": 1.65, "Al1–I5": 2.99}, "bader_charge_e": -1.36, "bader_charges_e": {"Al1": 1.7, "H2": -0.83, "H3": -0.82, "H4": -0.72, "I5": -0.69}, "work_function_eV": {"clean": 4.01, "with_it": 4.45}, "d_band_centre_of_the_bonded_atoms_when_clean_eV": 0.47, "largest_move_of_a_slab_atom_Å": 0.14, "wavenumbers_cm-1": "164i 34 58 99 194 258 294 523 631 739 984 1123 1205 1331 1566", "structure_Å": "Al1 0.00 0.00 1.43; H2 -1.11 1.40 1.72; H3 1.22 1.27 1.79; H4 -1.03 -1.09 2.12; I5 2.06 -1.77 2.69; Ta(s) 0.12 -0.24 -1.32; Al(s) 1.50 -2.35 0.08; Al(s) -1.30 1.91 0.08; Al(s) -1.25 -2.28 0.06; Al(s) 1.51 1.84 0.12"}}, "run_times": ["a search for a fragment's poses with the learned potential PET-MAD (89 atoms): 177 s on 16 vCPUs (AMD EPYC).", "a search for a step's saddles with the learned potential PET-MAD (89 atoms): 524 s on 16 vCPUs (Intel Xeon).", "rev-vdW-DF2 search for a saddle and its ends in our DFT code, with the learned potential PET-MAD choosing the steps, 2 runs (89 atoms): 298 to 365 s each on 16 vCPUs (AMD EPYC, Intel Xeon).", "rev-vdW-DF2 relaxation of a slab in our DFT code (84 atoms): 35 s on 16 vCPUs (AMD EPYC).", "rev-vdW-DF2 single point on a slab in our DFT code, with a search for lower electronic states, 3 runs (84 to 89 atoms): 18 to 242 s each on 16 vCPUs (AMD EPYC).", "r²SCAN+rVV10 single point on a slab in our DFT code, with a search for lower electronic states, 2 runs (84 to 89 atoms): 119 to 126 s each on 16 vCPUs (AMD EPYC).", "optB88-vdW single point on a slab in our DFT code, with a search for lower electronic states, 2 runs (84 to 89 atoms): 29 to 69 s each on 16 vCPUs (AMD EPYC, Intel Xeon).", "RPBE single point on a slab in our DFT code, with a search for lower electronic states, 2 runs (84 to 89 atoms): 28 to 33 s each on 16 vCPUs (AMD EPYC).", "searches for saddles and their ends with a learned potential, and not DFT (89 atoms): 7 s on one shared H100.", "rev-vdW-DF2 force constants of an adsorbate by finite differences in our DFT code (89 atoms): 844 s on 16 vCPUs (Intel Xeon)."]}